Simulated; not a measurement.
{"material": "amorphous SiO₂/largely crystalline HfO₂ with an oxide layer of 50% Ca and 50% Mg, at 10.9×10¹⁴ cations/cm²", "family": "thinner and thicker dipole layers between amorphous silica and largely crystalline hafnia", "design": {"dopant": "Ca", "codopant": "Mg", "share": 50, "cations": 12}, "added_cations_1e14_per_cm2": {"Ca": 5.44, "Mg": 5.44}, "method": "Learned potentials made this structure. NEP89 quenched the two films, and PET-MAD relaxed them, and then, with every mass set to 25 u, melted the middle of the stack at 5000 K, held it at 3200 K for 4.5 ps, cooled it to 1400 K in 9 ps and then to 100 K, and relaxed it. r²SCAN at 500 eV (PAW, Γ point, dipole correction) then relaxed it for up to 12 steps, towards 0.12 eV/Å. Atoms tagged 0 stayed where the potentials put them, and those tagged 2 moved as one body. The undoped stacks' and crystalline oxides' values were calculated beforehand in the DFT code, with the same PAW files. A threshold shift is the vacuum step of a blank, which is the same stack with a layer of HfO₂, less this stack's. The blank's layer has as many cations as this one. What HSE06 adds to the blank is taken from a blank with eight. No cell was tested for whether bonds still join the silica to the hafnia.", "check_against_measurements": "At this dose the method failed its check. With La, Al and Y, mean shifts from the blank were 0.37 V off, where predicting no shift gives 0.29, though the three came out in the measured order. From the stack with no layer, which wasn't the check's zero, they were 0.20 V off. The measured values were interpolated or scaled from other doses, and the other elements and quantities are unchecked at this one. No measured shift was compared for Ca. Measured with Mg alone, in other stacks: −0.2 V (Ritzenthaler et al., ICICDT 2015) and −0.5 V (Sato et al., VLSI Symposium 2008), both at unknown doses.", "limits": "There is no silicon channel, gate metal or fixed charge, and the layer was put at the interface by hand. The potentials have no explicit long-range electrostatics. PET-MAD's energies favour large dipoles more than r²SCAN's do, so it probably exaggerates differences between layers. The slab's free faces can set its gap. The melt's height is fixed by an assumed volume for each oxide, which the added thickness mostly repeats.", "note": "This is one small glass. Its step scatters from glass to glass by 0.6 to 1.2 V, depending on the layer, so only the mean of many is a prediction. A state's shares are as the DFT code divides it among the atoms, and another division would give other shares.", "zero_of_the_shifts": "The blank only adds HfO₂ to HfO₂, which should shift nothing, yet its vacuum step lies 0.41 ± 0.05 V from that of the stack with no layer, for an unknown cause. So the zero of these shifts is unsure by about that much, and those from the blank were mostly more negative than the measured ones.", "threshold_shift_of_all_cells_V": {"mean": -1.0, "standard_error": 0.08, "cells": 127, "mean_from_the_stack_with_no_layer": -0.579}, "r2SCAN": {"vacuum_step_hafnia_less_silica_eV": -1.122, "slab_gap_eV": 4.092, "highest_filled_state_shares": {"Si": 0.05, "O": 0.94, "Hf": 0.0, "Ca": 0.01, "Mg": 0.0}, "lowest_empty_state_shares": {"Si": 0.0, "O": 0.39, "Hf": 0.6, "Ca": 0.0, "Mg": 0.0}, "threshold_shift_V": -0.491, "largest_force_left_eV_per_angstrom": 0.088, "dopants": {"Ca": {"effective_coordination_number": 4.82, "oxygen_bond_angstrom": 2.309, "share_of_its_oxygens_on_Si": 0.56, "share_of_its_oxygens_on_Hf": 0.52}, "Mg": {"effective_coordination_number": 4.5, "oxygen_bond_angstrom": 2.032, "share_of_its_oxygens_on_Si": 0.67, "share_of_its_oxygens_on_Hf": 0.48}}, "Si_O_Si_bridges": 38, "oxygens_on_one_Si": 20, "O_O_bonds": 0}, "structure_from_the_learned_potentials": {"cell_angstrom": [10.5, 10.5, 29.0], "elements": "Si O Si O O Si Si O Si O O O O Si O Si O O O O Si O Si O O Si Si Si O O O O Si O O Si O O O Si O O O Si O Si O O O O O O O Si Si O O O O O O O Si Si Si O Si O O Si O O Hf Hf Hf Hf Hf O O O Hf Hf O Hf Hf O O O O O O Hf O O O O O O Hf Hf O Hf O O O O O O Hf O O O Hf O Hf O Hf Hf O O O O O Hf O Hf O O O O O Hf Hf O Hf Hf O O O O O O O O Ca Mg O O O Ca O Mg O O Ca Mg O Mg O Ca O Mg O O Ca O Ca Mg", "tags": "111100101001000000000101111000010101001010100010101100110001111111110011222122222111221121121212111112121112121222121121221212121221122121112122111111111111111111111111", "positions_angstrom": [[7.371, 4.813, 8.983], [5.034, 5.889, 11.361], [1.17, 1.463, 12.716], [1.071, 10.387, 12.725], [0.617, 8.298, 5.659], [5.634, 7.336, 8.339], [6.21, 6.704, 14.353], [6.863, 6.361, 8.789], [9.641, 8.517, 11.471], [8.092, 10.269, 7.735], [0.619, 5.64, 5.794], [4.778, 7.744, 9.648], [3.835, 1.949, 5.168], [0.667, 4.243, 6.624], [4.625, 6.351, 7.513], [8.202, 0.136, 6.14], [4.425, 3.103, 7.41], [7.179, 9.641, 5.329], [0.771, 4.534, 8.223], [8.822, 2.155, 8.369], [4.677, 1.736, 8.248], [6.87, 3.934, 10.199], [8.435, 2.931, 7.002], [2.306, 10.278, 9.914], [9.458, 4.767, 11.845], [3.16, 9.514, 15.543], [3.868, 6.767, 10.668], [1.352, 7.004, 6.255], [7.817, 1.752, 6.018], [5.42, 7.312, 5.167], [9.778, 3.491, 6.302], [10.448, 9.021, 10.186], [3.579, 0.453, 5.811], [8.661, 9.631, 12.182], [2.006, 3.444, 6.192], [3.091, 0.963, 10.716], [9.753, 10.49, 5.66], [1.272, 7.04, 7.888], [3.203, 7.789, 11.754], [5.799, 8.831, 5.733], [4.032, 0.363, 11.855], [2.869, 7.014, 5.706], [2.104, 2.038, 11.538], [7.788, 0.97, 8.783], [6.238, 1.427, 8.572], [0.658, 9.84, 6.156], [8.956, 5.09, 9.307], [2.009, 0.063, 5.602], [0.48, 6.26, 10.278], [0.725, 9.852, 7.765], [7.924, 0.781, 10.378], [6.683, 0.893, 12.759], [3.978, 0.544, 7.389], [3.627, 3.347, 6.014], [9.49, 5.798, 10.649], [0.114, 1.125, 9.788], [5.976, 8.555, 7.326], [4.214, 4.76, 5.415], [7.401, 4.099, 7.525], [10.453, 7.91, 12.729], [3.108, 0.352, 16.449], [3.917, 1.884, 9.665], [10.274, 2.424, 14.43], [1.4, 5.882, 9.008], [7.269, 10.418, 11.646], [4.832, 5.953, 14.998], [0.745, 10.255, 9.375], [10.08, 2.065, 12.773], [4.566, 9.791, 5.25], [4.319, 6.324, 5.91], [6.328, 9.238, 11.136], [2.86, 5.864, 9.725], [7.002, 4.354, 22.301], [9.589, 2.601, 23.4], [4.339, 9.603, 23.392], [3.158, 3.946, 18.482], [9.592, 9.6, 23.397], [8.442, 0.854, 23.825], [5.593, 6.102, 21.817], [2.871, 6.103, 22.012], [1.755, 4.354, 22.304], [5.558, 5.964, 19.735], [3.98, 6.37, 18.552], [0.148, 2.799, 19.476], [9.588, 6.099, 23.399], [5.633, 4.356, 23.776], [9.496, 7.917, 19.153], [1.622, 4.441, 19.951], [0.383, 7.856, 23.766], [6.624, 6.344, 18.039], [4.087, 9.787, 14.251], [1.756, 7.854, 22.296], [1.198, 6.427, 17.897], [8.441, 4.354, 23.828], [3.392, 8.187, 16.518], [0.382, 4.349, 23.774], [7.127, 9.45, 17.988], [1.644, 0.594, 20.167], [2.774, 0.604, 18.405], [4.025, 4.158, 15.383], [6.658, 0.836, 20.218], [7.004, 7.848, 22.298], [1.63, 9.074, 14.966], [2.868, 2.606, 22.016], [1.775, 2.422, 18.304], [4.77, 3.988, 17.119], [9.486, 8.738, 16.236], [0.344, 2.596, 21.818], [5.874, 2.648, 19.634], [8.123, 6.1, 22.006], [6.507, 7.801, 20.224], [5.59, 2.612, 21.816], [7.006, 0.854, 22.298], [2.868, 9.604, 22.004], [0.156, 9.639, 19.709], [5.632, 0.855, 23.765], [0.792, 7.925, 16.457], [5.926, 9.591, 19.605], [8.442, 7.846, 23.825], [0.655, 6.416, 15.199], [8.118, 2.605, 22.011], [3.192, 7.857, 23.823], [9.728, 0.878, 19.244], [4.339, 2.605, 23.402], [1.496, 7.845, 20.216], [1.753, 0.853, 22.298], [4.699, 2.955, 13.992], [3.192, 0.852, 23.823], [4.174, 1.966, 18.82], [0.341, 9.605, 21.812], [5.633, 7.854, 23.769], [8.04, 7.715, 17.378], [0.332, 4.835, 16.506], [3.192, 4.357, 23.833], [4.341, 6.104, 23.402], [0.173, 6.226, 19.689], [5.591, 9.599, 21.809], [7.05, 2.49, 18.097], [2.298, 4.318, 16.423], [6.888, 4.418, 20.146], [0.348, 6.099, 21.819], [9.973, 3.317, 17.587], [0.382, 0.848, 23.772], [8.115, 9.601, 22.016], [9.441, 2.735, 10.624], [1.803, 8.599, 12.872], [4.044, 9.542, 19.035], [7.148, 5.585, 13.653], [1.333, 9.39, 18.055], [5.96, 4.037, 12.229], [5.896, 7.792, 13.237], [4.948, 6.888, 16.834], [9.487, 1.335, 15.291], [9.244, 6.052, 17.065], [9.431, 5.905, 13.742], [4.856, 1.064, 13.52], [4.443, 4.232, 19.946], [4.68, 9.076, 12.392], [8.639, 7.205, 11.036], [8.459, 1.012, 17.363], [9.593, 4.556, 19.779], [6.566, 7.278, 11.432], [6.793, 7.43, 15.713], [1.422, 2.121, 14.23], [9.824, 9.885, 14.214], [10.02, 3.959, 14.832], [8.006, 4.45, 18.106], [2.81, 7.929, 18.661]]}, "structure_after_r2SCAN": {"cell_angstrom": [10.5, 10.5, 29.0], "elements": "Si O Si O O Si Si O Si O O O O Si O Si O O O O Si O Si O O Si Si Si O O O O Si O O Si O O O Si O O O Si O Si O O O O O O O Si Si O O O O O O O Si Si Si O Si O O Si O O Hf Hf Hf Hf Hf O O O Hf Hf O Hf Hf O O O O O O Hf O O O O O O Hf Hf O Hf O O O O O O Hf O O O Hf O Hf O Hf Hf O O O O O Hf O Hf O O O O O Hf Hf O Hf Hf O O O O O O O O Ca Mg O O O Ca O Mg O O Ca Mg O Mg O Ca O Mg O O Ca O Ca Mg", "tags": "111100101001000000000101111000010101001010100010101100110001111111110011222122222111221121121212111112121112121222121121221212121221122121112122111111111111111111111111", "positions_angstrom": [[7.423, 4.822, 8.97], [5.124, 5.784, 11.277], [1.239, 1.303, 12.679], [1.141, 10.227, 12.652], [0.617, 8.298, 5.659], [5.634, 7.336, 8.339], [6.452, 6.592, 14.261], [6.863, 6.361, 8.789], [9.721, 8.452, 11.446], [8.092, 10.269, 7.735], [0.619, 5.64, 5.794], [4.8, 7.717, 9.663], [3.835, 1.949, 5.168], [0.667, 4.243, 6.624], [4.625, 6.351, 7.513], [8.202, 0.136, 6.14], [4.425, 3.103, 7.41], [7.179, 9.641, 5.329], [0.771, 4.534, 8.223], [8.822, 2.155, 8.369], [4.677, 1.736, 8.248], [6.994, 3.909, 10.185], [8.435, 2.931, 7.002], [2.366, 10.212, 9.88], [9.552, 4.706, 11.787], [3.448, 9.336, 15.456], [3.931, 6.662, 10.646], [1.352, 7.004, 6.255], [7.817, 1.752, 6.018], [5.42, 7.312, 5.167], [9.778, 3.491, 6.302], [10.514, 8.972, 10.161], [3.579, 0.453, 5.811], [8.763, 9.576, 12.157], [2.006, 3.444, 6.192], [3.165, 0.871, 10.706], [9.753, 10.49, 5.66], [1.272, 7.04, 7.888], [3.3, 7.656, 11.768], [5.799, 8.831, 5.733], [4.126, 0.242, 11.812], [2.869, 7.014, 5.706], [2.193, 1.927, 11.552], [7.788, 0.97, 8.783], [6.238, 1.427, 8.572], [0.658, 9.84, 6.156], [9.0, 5.143, 9.246], [2.009, 0.063, 5.602], [0.553, 6.236, 10.281], [0.725, 9.852, 7.765], [7.99, 0.755, 10.36], [6.794, 0.814, 12.734], [3.978, 0.544, 7.389], [3.627, 3.347, 6.014], [9.562, 5.764, 10.616], [0.19, 1.097, 9.785], [5.976, 8.555, 7.326], [4.214, 4.76, 5.415], [7.401, 4.099, 7.525], [10.517, 7.809, 12.706], [3.412, 0.172, 16.359], [3.943, 1.855, 9.675], [10.362, 2.256, 14.391], [1.439, 5.867, 8.99], [7.376, 10.353, 11.615], [5.077, 5.876, 14.931], [0.799, 10.218, 9.37], [10.166, 1.945, 12.73], [4.566, 9.791, 5.25], [4.319, 6.324, 5.91], [6.448, 9.184, 11.055], [2.91, 5.805, 9.68], [7.401, 4.111, 22.2], [9.988, 2.358, 23.298], [4.738, 9.36, 23.291], [3.516, 3.695, 18.384], [9.991, 9.357, 23.296], [8.842, 0.611, 23.724], [5.992, 5.859, 21.715], [3.27, 5.86, 21.911], [2.154, 4.111, 22.202], [5.932, 5.737, 19.633], [4.355, 6.212, 18.481], [0.499, 2.6, 19.367], [9.988, 5.856, 23.298], [6.032, 4.114, 23.675], [9.874, 7.689, 19.035], [1.989, 4.226, 19.848], [0.782, 7.613, 23.664], [6.978, 6.126, 17.922], [4.385, 9.631, 14.189], [2.155, 7.611, 22.195], [1.517, 6.199, 17.774], [8.84, 4.111, 23.726], [3.678, 8.002, 16.42], [0.781, 4.106, 23.672], [7.48, 9.236, 17.908], [2.048, 0.31, 20.079], [3.149, 0.377, 18.319], [4.312, 4.066, 15.308], [7.039, 0.601, 20.11], [7.404, 7.606, 22.196], [1.915, 8.915, 14.879], [3.268, 2.363, 21.914], [2.133, 2.178, 18.246], [5.112, 3.832, 17.008], [9.806, 8.544, 16.147], [0.743, 2.353, 21.716], [6.237, 2.417, 19.54], [8.522, 5.857, 21.904], [6.906, 7.564, 20.121], [5.989, 2.369, 21.715], [7.405, 0.611, 22.196], [3.267, 9.361, 21.903], [0.534, 9.417, 19.618], [6.031, 0.612, 23.663], [1.121, 7.725, 16.358], [6.294, 9.352, 19.528], [8.842, 7.604, 23.724], [1.0, 6.229, 15.074], [8.517, 2.362, 21.91], [3.591, 7.614, 23.722], [10.112, 0.665, 19.162], [4.738, 2.362, 23.301], [1.875, 7.617, 20.114], [2.152, 0.61, 22.197], [4.859, 2.857, 13.896], [3.591, 0.609, 23.722], [4.549, 1.754, 18.686], [0.74, 9.362, 21.711], [6.032, 7.611, 23.667], [8.379, 7.503, 17.277], [0.66, 4.647, 16.385], [3.591, 4.114, 23.732], [4.74, 5.861, 23.3], [0.559, 6.001, 19.6], [5.99, 9.356, 21.708], [7.396, 2.283, 17.998], [2.61, 4.096, 16.365], [7.26, 4.187, 20.03], [0.747, 5.856, 21.718], [10.363, 3.128, 17.487], [0.782, 0.606, 23.67], [8.514, 9.358, 21.914], [9.514, 2.688, 10.611], [1.896, 8.444, 12.844], [4.427, 9.327, 18.927], [7.348, 5.412, 13.621], [1.685, 9.169, 17.954], [6.108, 3.958, 12.2], [6.125, 7.65, 13.118], [5.284, 6.745, 16.766], [9.549, 1.175, 15.228], [9.551, 5.856, 16.878], [9.612, 5.772, 13.741], [4.984, 0.955, 13.47], [4.811, 4.008, 19.834], [4.829, 8.953, 12.338], [8.714, 7.162, 10.997], [8.732, 0.734, 17.329], [9.946, 4.358, 19.666], [6.656, 7.211, 11.258], [7.095, 7.312, 15.602], [1.488, 1.882, 14.221], [9.939, 9.719, 14.187], [10.191, 3.804, 14.774], [8.354, 4.229, 17.96], [3.162, 7.74, 18.555]]}, "run_times": ["melt and quench of 2 cells with the learned potential PET-MAD, 64 runs (168 atoms): 3,122 to 6,261 s each on 4 vCPUs (AMD EPYC, Intel Xeon).", "r²SCAN relaxation, 127 runs (168 atoms): 114 to 1,164 s each on 16 vCPUs (AMD EPYC, Intel Xeon).", "HSE06 single point, 4 runs (168 atoms): 612 to 856 s each on 16 vCPUs (AMD EPYC, Intel Xeon)."]}